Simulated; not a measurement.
{"material": "amorphous Sb₄₁Te₃₀S₂₉", "family": "selector and phase-change alloys", "design": {"base": "Sb", "second": "S", "second_percent": 29, "third": "Te", "third_percent": 30, "fourth": null, "fourth_percent": 0}, "nominal_atomic_percent": {"S": 29.0, "Sb": 41.0, "Te": 30.0}, "method": "One cell of this glass, which learned potentials quenched from the melt and DFT then relaxed. One cell's values scatter about the glass's. The melts were cooled under a load, which was chosen to bring six trial glasses near their measured densities. So fast a quench leaves more disorder than a real glass has, and the composition may really crystallise or unmix. VASP then calculated the cells in r²SCAN+rVV10 at one k-point, without spin. A cell counts as relaxed if no force is over 0.15 eV/Å. A learned potential proposes how the ions follow a strain or a field, and directions in which it slides are pinned. That can leave one cell's modulus a fifth too high. The moduli are Voigt's averages, an upper bound. Neighbours are counted within 0.4 Å of the sum of their covalent radii but not across four-membered rings, and their means are over the atoms. The mean bond length averages each kind of bond's median. The formation energy is from the elements' crystals and molecules, whose runs had their own cutoff and k-meshes, with no correction. The electrons' responses are plain r²SCAN's. The spectrum is of independent electrons on a finer mesh, with the empty bands raised by HSE06's shift. Tauc's line is fitted where α is 100,000 to 400,000 per cm. The index is at 1550 nm, from that spectrum alone. The index leaves out the defects' absorption, below the Tauc gap or under 0.25 eV in r²SCAN. A nearly gapless cell's index can be a fifth from the others'.", "check_against_measurements": {"summary": "Against measurements on chalcogenide films and glasses, this method's mean error, and its root-mean-square error in a change, were: density 3% low and 4% (32 cases, and 1 with no value); Young's modulus 14% low and 20% (32 cases); index 7% high and 11% (18 cases); dielectric constant κ 4% high and 24% (8 cases, and 2 with no value); Tauc gap 22% low and 29% (27 cases). Over amorphous materials of all sorts, they were 1% high and 2% for 50 bond lengths, and 1% high and 13% for 53 coordination numbers. Between like materials the Tauc gap did no better than predicting no change. There were too few cases to judge dielectric constant κ. No formation energy or thermal conductivity was compared.", "properties": {"density": {"bar": "met", "least_change_taken_as_resolved": "10%"}, "Young's modulus": {"bar": "missed, with an error in a change of 20%, against a bar of 13% and 44% for predicting no change", "least_change_taken_as_resolved": "22%"}, "refractive index": {"bar": "missed, with an error in a change of 11%, against a bar of 3.5% and 22% for predicting no change", "least_change_taken_as_resolved": "13%"}, "mean bond length": {"bar": "missed, with an error in a change of 2.7% among films, against a bar of 2% and 22% for predicting no change", "least_change_taken_as_resolved": "4%"}, "mean coordination number": {"bar": "missed, with an error in a change of 13% (15% among films), against a bar of 10% and 69% for predicting no change", "least_change_taken_as_resolved": "17%"}}, "failed": {"Tauc gap, between like materials": "an error in a change of 29%, against a bar of 9% and 24% for predicting no change"}}, "atoms_in_the_cell": {"S": 30, "Sb": 42, "Te": 31}, "density_g_per_cm3": 5.137, "youngs_modulus_gpa": 22.556, "mean_coordination": 2.505, "mean_bond_length_angstrom": 2.71, "formation_energy_ev_per_atom": -0.107, "refractive_index": 4.013, "tauc_gap_ev": 1.009, "bulk_modulus_gpa": 18.402, "shear_modulus_gpa": 8.704, "hse06_gap_between_levels_at_gamma_ev": 0.776, "failures": ["It gave no response to a field. The electrons didn't reach self-consistency."], "structure_from_the_learned_potential": {"cubic_cell_side_angstrom": 14.677, "positions_angstrom": {"S": [[3.638, 4.311, 12.078], [10.443, 10.378, 5.031], [8.532, 5.687, 2.594], [3.592, 4.545, 4.387], [9.222, 11.159, 13.423], [8.857, 11.978, 10.004], [13.874, 1.498, 13.547], [4.876, 6.76, 7.099], [9.955, 7.549, 14.209], [13.706, 0.3, 2.241], [2.241, 9.079, 14.213], [4.691, 0.749, 2.564], [0.711, 12.795, 5.551], [7.639, 5.086, 13.854], [7.713, 2.327, 4.0], [8.599, 10.052, 1.924], [3.914, 13.7, 7.008], [2.066, 14.499, 0.286], [0.106, 5.469, 4.147], [10.627, 13.995, 0.469], [1.969, 8.116, 2.971], [7.166, 5.927, 10.29], [9.45, 2.634, 0.824], [0.35, 3.599, 11.013], [3.142, 11.521, 2.928], [11.577, 13.963, 11.596], [4.689, 1.905, 14.192], [13.729, 8.779, 5.911], [12.099, 4.947, 12.662], [11.351, 12.805, 8.039]], "Sb": [[9.109, 12.739, 6.088], [10.318, 0.725, 13.145], [9.124, 0.495, 2.047], [2.329, 0.074, 11.515], [10.524, 9.328, 7.472], [7.092, 7.253, 0.259], [9.8, 2.283, 5.883], [0.234, 8.423, 0.804], [1.64, 2.617, 12.965], [1.517, 0.259, 2.637], [7.476, 8.364, 10.149], [1.155, 10.647, 4.112], [13.585, 2.509, 1.252], [13.574, 4.122, 5.82], [11.874, 7.052, 6.321], [10.667, 11.118, 11.391], [0.828, 10.148, 11.589], [6.199, 0.247, 0.616], [1.777, 12.101, 0.102], [12.753, 2.769, 11.687], [9.085, 8.684, 3.911], [0.234, 8.2, 8.001], [3.338, 6.721, 13.319], [5.748, 2.943, 12.223], [4.355, 5.144, 8.91], [5.556, 13.379, 8.817], [4.333, 9.314, 9.21], [6.024, 0.649, 4.655], [2.388, 1.861, 7.421], [10.622, 5.793, 1.24], [6.953, 11.822, 12.477], [9.461, 5.144, 9.646], [3.973, 9.102, 1.931], [5.02, 11.232, 5.23], [10.024, 14.321, 9.526], [5.789, 5.174, 5.392], [2.102, 6.186, 5.395], [10.651, 9.647, 0.646], [14.15, 6.162, 11.941], [7.341, 3.859, 1.353], [12.907, 14.426, 6.801], [1.771, 12.344, 7.744]], "Te": [[7.239, 12.842, 3.786], [0.636, 0.383, 9.232], [5.876, 8.674, 12.765], [0.359, 1.678, 5.417], [11.784, 1.998, 8.094], [8.048, 8.057, 7.151], [0.817, 5.585, 14.4], [4.587, 6.146, 1.269], [3.657, 11.668, 10.637], [8.841, 2.646, 10.55], [11.612, 3.542, 3.904], [10.263, 8.33, 10.632], [14.199, 11.36, 1.763], [5.445, 12.213, 0.165], [4.477, 1.412, 10.097], [5.696, 3.153, 7.322], [5.792, 8.713, 4.182], [1.622, 2.957, 1.866], [13.99, 10.599, 9.212], [6.697, 10.929, 7.538], [11.818, 7.829, 2.816], [14.583, 12.629, 12.671], [9.196, 5.084, 6.764], [13.254, 8.831, 12.925], [2.801, 9.744, 6.752], [1.638, 4.596, 7.945], [11.003, 14.326, 4.532], [2.378, 7.484, 10.415], [7.831, 0.31, 7.416], [7.635, 0.018, 12.379], [12.884, 6.316, 8.882]]}}, "structure_relaxed_by_dft": {"cubic_cell_side_angstrom": 14.801, "positions_angstrom": {"S": [[3.832, 4.396, 12.412], [10.349, 10.37, 5.004], [8.509, 5.684, 2.56], [3.679, 4.512, 4.414], [9.229, 11.085, 13.534], [8.905, 12.119, 10.156], [13.999, 1.652, 13.689], [4.822, 6.764, 7.194], [9.992, 7.487, 14.289], [13.882, 0.495, 2.165], [2.284, 9.208, 14.351], [4.785, 0.513, 2.567], [0.999, 13.015, 5.599], [7.534, 5.086, 13.975], [7.715, 2.35, 4.015], [8.591, 9.999, 1.889], [4.052, 13.821, 7.17], [2.107, 14.623, 0.24], [0.107, 5.508, 4.165], [10.441, 14.073, 0.433], [2.049, 8.29, 2.994], [7.283, 5.955, 10.353], [9.203, 2.616, 0.638], [0.526, 3.836, 11.134], [3.241, 11.655, 2.983], [11.624, 14.117, 11.73], [4.825, 1.881, 14.413], [13.906, 8.845, 5.911], [12.186, 4.966, 12.687], [11.459, 12.858, 8.226]], "Sb": [[9.21, 12.849, 6.192], [10.312, 0.745, 13.242], [9.143, 0.582, 2.068], [2.443, 0.313, 11.63], [10.556, 9.415, 7.4], [7.088, 7.309, 0.223], [9.953, 2.277, 5.929], [0.38, 8.502, 0.942], [1.824, 2.892, 13.098], [1.547, 0.336, 2.572], [7.606, 8.368, 10.055], [1.232, 10.874, 4.196], [13.879, 2.749, 1.217], [13.586, 4.132, 5.726], [12.07, 7.168, 6.334], [10.697, 11.174, 11.504], [0.748, 10.223, 11.701], [6.303, 0.129, 0.604], [1.744, 12.219, 0.13], [13.122, 2.87, 11.716], [9.032, 8.639, 3.887], [0.319, 8.288, 8.019], [3.387, 6.949, 13.507], [5.872, 2.884, 12.387], [4.317, 5.053, 8.939], [5.728, 13.467, 8.965], [4.327, 9.359, 9.378], [6.091, 0.643, 4.686], [2.21, 1.815, 7.46], [10.595, 5.7, 1.181], [7.014, 11.838, 12.569], [9.546, 5.093, 9.703], [4.09, 9.32, 2.012], [5.113, 11.5, 5.391], [10.151, 14.496, 9.636], [5.819, 5.246, 5.473], [2.137, 6.125, 5.418], [10.686, 9.573, 0.64], [14.164, 6.36, 12.153], [7.19, 3.899, 1.379], [12.951, 14.373, 6.884], [1.936, 12.467, 7.84]], "Te": [[7.415, 12.971, 3.884], [0.592, 0.463, 9.463], [5.776, 8.75, 12.878], [0.212, 1.651, 5.424], [11.854, 1.904, 8.141], [8.153, 8.008, 7.219], [0.752, 5.72, 14.598], [4.596, 6.291, 1.333], [3.686, 11.751, 10.705], [8.867, 2.609, 10.594], [11.648, 3.472, 3.767], [10.379, 8.426, 10.614], [14.356, 11.608, 1.928], [5.488, 12.269, 0.146], [4.498, 1.58, 10.152], [5.739, 3.172, 7.35], [5.836, 8.888, 4.337], [1.807, 3.05, 1.847], [14.158, 10.67, 9.254], [6.756, 11.103, 7.682], [11.778, 7.754, 2.766], [14.716, 12.709, 12.784], [9.364, 4.949, 6.824], [13.303, 8.962, 13.141], [2.915, 9.876, 6.855], [1.565, 4.593, 7.938], [11.2, 14.253, 4.584], [2.423, 7.502, 10.453], [7.895, 0.308, 7.446], [7.608, 14.76, 12.494], [13.092, 6.397, 8.868]]}}, "run_times": ["melt and quench on a learned NEP in LAMMPS, and an anneal on PET-MAD-S 1.6, 6 runs (97 to 103 atoms): 1,112 to 1,325 s each on 4 vCPUs (AMD EPYC).", "r²SCAN+rVV10 relaxation in VASP, 6 runs (97 to 103 atoms): 553 to 2,649 s each on 16 vCPUs (AMD EPYC, Intel Xeon).", "r²SCAN response to a field in VASP, with no result, 2 runs: 8,145 to 10,188 s each on 16 vCPUs (AMD EPYC).", "r²SCAN+rVV10 elastic constants in VASP, 6 runs (97 to 103 atoms): 823 to 1,496 s each on 16 vCPUs (AMD EPYC, Intel Xeon).", "HSE06 levels in VASP, 4 runs (97 to 103 atoms): 168 to 231 s each on 16 vCPUs (AMD EPYC, Intel Xeon).", "r²SCAN optical spectrum in VASP, 4 runs (97 to 103 atoms): 453 to 1,005 s each on 16 vCPUs (AMD EPYC, Intel Xeon).", "r²SCAN response to a field in VASP, 2 runs (97 to 103 atoms): 1,130 to 2,507 s each on 16 vCPUs (AMD EPYC, Intel Xeon).", "r²SCAN+rVV10 force constants in VASP, 2 runs (97 to 103 atoms): 724 to 726 s each on 16 vCPUs (AMD EPYC)."]}